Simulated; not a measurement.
{"formula": "TaFeRuPt", "space_group": "Pmmm", "property": "Bader charges", "method": {"name": "r²SCAN, with Bader's analysis of the density", "program": "our DFT code", "known_error": "In our tests on over 100 crystals, our DFT code's and VASP's mean charges of an element differed by 0.01 e in the median, and by about 0.3 e at most, in perchlorates, where our DFT code's match a calculation with all the electrons."}, "notes": ["A Bader charge is not an oxidation state: in a salt it's usually smaller, and in an alloy it also counts how the atoms share the space.", "Our own script averages the atoms' charges, and gives any maximum of the density on a bond between two like atoms of a non-metal or metalloid to those atoms.", "Electrons between the atoms, as in an electride, count as an atom's unless the density has a maximum there.", "The values leave out spin–orbit coupling.", "The remaining notes are on the crystal's structure and ground state.", "r²SCAN puts the magnetic metals Cr, Fe and Co too low in energy beside many of their compounds, so one that has been made can seem unstable, most of all where that element is among its competing phases.", "r²SCAN can give a metal moments that are too large, or that the real one lacks, and can choose the wrong order."], "values": {"mean_charges_e": {"Ta": 1.47, "Fe": 0.38, "Ru": -0.58, "Pt": -1.27}, "mean_basin_volumes_Å3": {"Ta": 12.5, "Fe": 10.9, "Ru": 16.0, "Pt": 18.7}}, "structure": {"cell": {"a": 3.713, "b": 3.845, "c": 4.071}, "sites": [["Ta", "1a", 0, 0, 0], ["Fe", "1g", 0, 0.5, 0.5], ["Ru", "1f", 0.5, 0.5, 0], ["Pt", "1d", 0.5, 0, 0.5]], "relaxed_in": "r²SCAN", "starting_structure": "a calculated one from the Alexandria database"}, "ground_state": {"method": "r²SCAN", "program": "our DFT code", "energy_above_hull_meV_per_atom": 40, "magnetic_order": "ferromagnetic"}, "run_times": {"this_property": ["Our DFT code, r²SCAN single point with Bader charges (4 atoms, 3,744 k-points, spin-polarised): 39 s on 16 vCPUs (AMD EPYC)."]}}